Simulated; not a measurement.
{"formula": "BiSbTe3", "space_group": "P2/m", "property": "a dopant's or impurity's charge states, levels and formation energy", "of": {"defect": "C on Te's site", "site": ["Te", "1a", 0, 0, 0]}, "series": ["Guests on Te's site in BiSbTe3 (P2/m)", "C on Te's site in different crystals"], "results": {"r²SCAN+rVV10": {"method": {"name": "r²SCAN+rVV10 supercell at one k-point, searched from several starting structures in PBEsol, corrected for its size, and set against HSE06's band edges, with the energies of the states that are stable or nearly so from a larger supercell of 100 atoms at four k-points", "program": "VASP 6.6.1 for the supercells and the alignment of the band edges, and our DFT code for the host's permittivities, gap in HSE06 and competing phases, with our own scripts for the search, the relaxations and the size correction", "known_error": "As it's run here, against 16 measured levels of s and p elements on a site (12 in Si or Ge), this method was 0.09 eV off on average, or 7% of the gap (34% at worst), where guessing mid-gap is 31% off. That passed our mark. It gave no value for 2 more. For impurities of all sorts it missed our pass mark in Ge, since it lacked over a fifth of the levels and it often mistook the change from one guest to another: 29 levels were 24% of the gap off on average, and mostly too high. The tests of the method as it's run here weren't blind: the calculation, and our rules for which values count, were refined after results on those cases had been seen, though nothing was fitted to them. Formation energies were checked only for 8 interstitial 3d metals in Si, and were 0.43 eV (16%) from measured ones on average, and mostly too low.", "formation_energies": "They are VASP's, all raised by 0.01 eV, which is our DFT code's difference from it on single points at a charge of −2, each with its own elements. That is because VASP's PAW files here are lighter."}, "values": {"host_band_gap_in_HSE06_eV": 0.6, "stable_charges": [0, -1, -2], "further_charges_may_be_stable": true, "transition_levels": [{"charges": "0/-1", "rests_on": "a hydrogen-like model with r²SCAN's band mass", "above_valence_band_eV": 0.0, "below_conduction_band_eV": 0.6, "kind": "shallow acceptor"}, {"charges": "-1/-2", "rests_on": "a hydrogen-like model with r²SCAN's band mass", "above_valence_band_eV": 0.0, "below_conduction_band_eV": 0.6, "kind": "shallow acceptor"}], "formation_energy_with_fermi_level_at_valence_band_top_eV": {"0": 4.8, "-1": 4.8, "-2": 4.81}, "formation_energy_with_fermi_level_in_mid_gap_eV": 4.2, "growth_for_these_energies": {"favours_the_defect": "most", "chemical_potentials_from_elements_at_0_K_eV": {"C": 0.0, "Te": -0.22}, "in_equilibrium_with": ["elemental C", "elemental Sb", "solid Sb₂Te₃ from the Materials Project"]}}, "bader_charges": {"method": "Bader's partition of r²SCAN+rVV10's density in our DFT code, on VASP's structures and spins, in units of e. They are usually much smaller than formal charges.", "by_the_cell's_charge": {"−2": {"guest": -1.4, "atom_that_it_replaces": -0.56, "nearest_neighbours": [{"element": "Bi", "count": 1, "mean_charge": 0.85, "in_the_perfect_crystal": 0.77}, {"element": "Sb", "count": 3, "mean_charge": 0.75, "in_the_perfect_crystal": 0.6}]}}}, "second_code": {"method": "Our DFT code repeated the stable states in r²SCAN+rVV10 as single points on VASP's structures and spins, with its own PAW files and its own energies of the elements. It then searched each for a lower electronic state, with the spin free and the atoms held. The structures, the band edges, any change in a larger supercell and any hydrogen-like estimate are taken from the first calculation, so those aren't checked.", "formation_energy_from_the_elements_in_mid_gap": {"VASP_eV": 4.41, "dft_eV": 4.42, "difference_as_percent": 0.3}, "search_by_charge": {"−2": "It found no state more than 0.05 eV lower."}}}, "HSE06": {"method": {"name": "HSE06 supercell at one k-point, with the atoms relaxed from where r²SCAN+rVV10 left them after a search in PBEsol, and corrected for its size, with r²SCAN+rVV10's changes of energy in a larger supercell of 100 atoms at four k-points", "program": "Our DFT code, after the semilocal runs in VASP 6.6.1, with our own scripts for the search, the relaxations and the size correction", "known_error": "As it's run here, against 18 measured levels of s and p elements on a site (13 in Si or Ge), this method was 0.08 eV off on average, or 9% of the gap (36% at worst), and mostly too high, where guessing mid-gap is 32% off. That passed our mark. For impurities of all sorts it missed our pass mark in Ge, since it lacked over a fifth of the levels and it often mistook the change from one guest to another: 30 levels were 24% of the gap off on average, and mostly too high. The tests of the method as it's run here weren't blind: the calculation, and our rules for which values count, were refined after results on those cases had been seen, though nothing was fitted to them."}, "values": {"host_band_gap_eV": 0.63, "stable_charges": [0, -1, -2], "further_charges_may_be_stable": true, "transition_levels": [{"charges": "0/-1", "rests_on": "a hydrogen-like model with r²SCAN's band mass", "above_valence_band_eV": 0.0, "below_conduction_band_eV": 0.63, "kind": "shallow acceptor"}, {"charges": "-1/-2", "rests_on": "a hydrogen-like model with r²SCAN's band mass", "above_valence_band_eV": 0.0, "below_conduction_band_eV": 0.63, "kind": "shallow acceptor"}]}}, "DD-RSH-CAM": {"method": {"name": "DD-RSH-CAM supercell at one k-point, with the atoms relaxed from where r²SCAN+rVV10 left them after a search in PBEsol, and corrected for its size, with r²SCAN+rVV10's changes of energy in a larger supercell of 100 atoms at four k-points", "program": "Our DFT code, after the semilocal runs in VASP 6.6.1, with our own scripts for the search, the relaxations and the size correction", "known_error": "As it's run here, against 16 measured levels of s and p elements on a site (13 in Si or Ge), this method was 0.10 eV off on average, or 10% of the gap (42% at worst), and mostly too high, where guessing mid-gap is 31% off. That passed our mark. It gave no value for 2 more. For impurities of all sorts it missed our pass mark in Ge, since it lacked over a fifth of the levels and it often mistook the change from one guest to another: 30 levels were 23% of the gap off on average, and mostly too high. The tests of the method as it's run here weren't blind: the calculation, and our rules for which values count, were refined after results on those cases had been seen, though nothing was fitted to them."}, "values": {"host_band_gap_eV": 0.47, "stable_charges": [0, -1, -2], "further_charges_may_be_stable": true, "transition_levels": [{"charges": "0/-1", "rests_on": "a hydrogen-like model with r²SCAN's band mass", "above_valence_band_eV": 0.0, "below_conduction_band_eV": 0.47, "kind": "shallow acceptor"}, {"charges": "-1/-2", "rests_on": "a hydrogen-like model with r²SCAN's band mass", "above_valence_band_eV": 0.0, "below_conduction_band_eV": 0.47, "kind": "shallow acceptor"}]}}}, "agreement": "The functionals r²SCAN+rVV10, HSE06 and DD-RSH-CAM agree that this defect can turn negative (an acceptor level), and that it is stable at a charge of 0, −1 and −2. A level counts here however deep it is, and needn't dope the crystal. Further charges may be stable in each. Of the levels that can be compared, (0/−1) differs most: r²SCAN+rVV10, HSE06 and DD-RSH-CAM make it shallow by the same hydrogen-like model, and differ by under 1% of the gap. These results aren't independent: the hybrids start from r²SCAN+rVV10's structures and spins, or from each other's, and try no other charge, and r²SCAN+rVV10 takes HSE06's band edges.", "formation_energy_from_the_elements_in_mid_gap": {"about": "The guest comes from its element at 0 K, and any atom that it replaces returns to its own, so no compound limits their chemical potentials. The Fermi level is in the middle of HSE06's gap, and each method has its own lowest charge there. The elements have r²SCAN's structures and magnetic orders in each method, but for weak moments and moves worth under 0.05 eV, and any change that r²SCAN found in a larger supercell is added in each. Unless it's noted otherwise, the r²SCAN and rev-vdW-DF2 values are VASP's, shifted by our DFT code's difference from it on single points in r²SCAN. The HSE06 value comes from the same code and supercells as its levels, with no dispersion forces. The rev-vdW-DF2 value comes from single points in VASP on r²SCAN's structures and spins, at each charge within 0.5 eV of the lowest in r²SCAN. HSE06's and rev-vdW-DF2's formation energies haven't been checked against measurements.", "r²SCAN+rVV10": {"program": "VASP, shifted towards our DFT code", "charge": -2, "energy_eV": 4.42}, "HSE06": {"program": "our DFT code", "charge": -2, "energy_eV": 4.43, "by_charge_with_fermi_level_at_valence_band_top_eV": {"−2": 5.07}}, "rev-vdW-DF2": {"program": "VASP, shifted towards our DFT code", "charge": -2, "energy_eV": 4.36}, "agreement": {"on_the_sign": "they agree", "spread_eV": 0.07, "spread_as_percent_of_the_mean_size": 2}}, "explaining_quantities": {"about": "These are for the first supercell, and the charges that came out stable, except those whose energy is only an estimate. Each functional relaxes from the last one's structure, and stops once it's predicted to gain under 8 meV more (16 in r²SCAN, after its first step), so distances may be a few hundredths of an Å off its own minimum, or still the last one's. One k-point can split bonds that should be equal, by as much as 6% for a soft centre in a narrow gap, and so a splitting of that size doesn't show a real distortion. A guest's move off its site may be false too. Orbitals are Kohn–Sham ones at the supercell's one k-point, which misses the band edges, and count from that functional's own valence-band top with no correction for the cell's charge, so they aren't transition levels. The nearest atoms needn't all be bonded.", "host_band_edges_on_r²SCAN+rVV10's_structure_with_the_mean_potentials_aligned": {"r²SCAN+rVV10": {"valence_band_top_eV": 0.0, "conduction_band_bottom_eV": 0.44}, "HSE06": {"valence_band_top_eV": -0.16, "conduction_band_bottom_eV": 0.44}}, "host_static_permittivity_in_r²SCAN_principal_values": [27.1, 157.0, 159.9], "r²SCAN+rVV10": {"moments_and_shares": "within VASP's atomic spheres", "nearest_atoms_of_the_replaced_atom_Å": {"Sb": [3.19, 3.19, 3.21, 3.21], "Bi": [3.22, 3.22]}, "by_charge": {"-2": {"nearest_atoms_Å": {"Sb": [2.23, 2.24, 2.27], "Bi": [2.53], "Te": [3.8, 3.83]}, "guest_off_its_site_Å": 0.81, "largest_move_of_a_host_atom_Å": 1.14, "the_cell's_moment_μB": 0, "highest_filled_orbital": {"eV": -0.28, "percent_on_the_guest": 1}, "lowest_empty_orbital": {"eV": 0.56, "percent_on_the_guest": 0}}}}, "HSE06": {"moments_and_shares": "Hirshfeld's and Voronoi's, in our DFT code", "nearest_atoms_of_the_replaced_atom_Å": {"Sb": [3.18, 3.18, 3.2, 3.2], "Bi": [3.21, 3.21]}, "by_charge": {"-2": {"nearest_atoms_Å": {"Sb": [2.21, 2.21, 2.25], "Bi": [2.52], "Te": [3.79, 3.8]}, "guest_off_its_site_Å": 0.82, "largest_move_of_a_host_atom_Å": 1.17, "the_cell's_moment_μB": 0, "highest_filled_orbital": {"eV": -0.27, "percent_on_the_guest": 1}, "lowest_empty_orbital": {"eV": 0.85, "percent_on_the_guest": 1}}}}, "DD-RSH-CAM": {"moments_and_shares": "Hirshfeld's and Voronoi's, in our DFT code", "nearest_atoms_of_the_replaced_atom_Å": {"Sb": [3.18, 3.18, 3.2, 3.2], "Bi": [3.22, 3.22]}, "by_charge": {"-2": {"nearest_atoms_Å": {"Sb": [2.22, 2.22, 2.26], "Bi": [2.53], "Te": [3.81, 3.81]}, "guest_off_its_site_Å": 0.82, "largest_move_of_a_host_atom_Å": 1.15, "the_cell's_moment_μB": 0, "highest_filled_orbital": {"eV": -0.29, "percent_on_the_guest": 1}, "lowest_empty_orbital": {"eV": 0.66, "percent_on_the_guest": 2}}}}}, "structure": {"host": {"relaxed_in": "r²SCAN+rVV10", "relaxed_by": "our DFT code", "cell": {"a": 7.526, "b": 4.339, "c": 10.692, "beta": 103.61}, "sites": [["Bi", "2m", 0.3967, 0, 0.1951], ["Sb", "2n", 0.1013, 0.5, 0.8084], ["Te", "1a", 0, 0, 0], ["Te", "1e", 0.5, 0.5, 0], ["Te", "2m", 0.2064, 0, 0.646], ["Te", "2n", 0.2771, 0.5, 0.3604]], "starting_structure": "an ordered model of a disordered alloy, made by putting other elements into a structure from the Materials Project or the Crystallography Open Database and relaxing it with the learned potential PET-OMat"}, "defect_in_r²SCAN+rVV10": {"supercell_vectors_Å": [[-7.526, 8.678, 0.004], [5.016, 4.339, 10.388], [2.51, 8.678, -10.393]], "the_16_nearest_atoms_from_the_guest_by_charge_Å": {"-2": [["Sb", -0.96, -1.89, 0.69], ["Sb", 0.7, 1.13, -1.8], ["Sb", -1.16, 1.55, 1.19], ["Bi", 2.15, -0.33, 1.29], ["Te", 1.04, 1.74, 3.22], ["Te", -2.47, -0.6, 2.87], ["Te", -0.16, 3.9, -0.57], ["Bi", -2.84, -0.53, -2.76], ["Sb", 1.07, -2.75, -2.71], ["Te", 0.92, -2.6, 2.96], ["Te", 3.62, 1.72, -0.58], ["Te", -3.89, 1.66, -0.64], ["Te", 3.53, -2.63, -0.61], ["Te", 2.15, -0.48, -4.15], ["Te", -1.36, 1.63, -4.21], ["Bi", 2.38, 3.91, 1.51]]}}}, "notes": {"on all the methods": ["Charges from 0 to −2 were calculated, in a supercell of 50 atoms whose images lie 11.5 Å apart. There, at one mean-value k-point, away from Γ, VASP relaxed 76 defect structures with PBEsol, and then, with r²SCAN+rVV10, the best at each charge that the defect held. A relaxation stops, often at its first step in the second functional, once it is predicted to gain under 4 meV more in the first or 8 meV in the second (16 after its first step), and that gain is counted. One that runs out of steps may have up to 50 meV left. The size correction (after Kumagai and Oba) uses a static permittivity of 27 to 160 by axis. Across a direct gap of only 0.47 eV that permittivity may be too large, and so the correction too small. It may also be unconverged. Of the structures in PBEsol, 24 began from random distortions on the reported site, at charges of 0 and −2, and twelve of these came to no usable end. Where PBEsol left other forms near the best there, the lowest few were relaxed in r²SCAN+rVV10 too. Last, two in PBEsol began from the best structure of a nearby charge. That stage found no clearly lower state that is counted. Since the first supercell's size can decide between close structures, three more of them, at a charge of −2, were relaxed in r²SCAN+rVV10 in a larger one too. No clearly lower state came of that. Each of three sites of Te had its own search through the charges. The numbers here are for the site Te1, on which the defect costs least in r²SCAN+rVV10, to within 0.05 eV, at a charge of −2. Of the four sites that Te has, only three were calculated.", "No run was made at a positive charge, since the search stops where PBEsol shows no level of the defect's own for more holes, so such a state isn't ruled out.", "The levels on the other sites are only for information, and are from r²SCAN+rVV10's energies in the first supercell, counted from HSE06's valence-band top. On Te4 it costs 0.10 eV more in mid-gap, and has (0/−1) shallow, under 0.01 eV from the valence-band top by a hydrogen-like model; (−1/−2) shallow, under 0.01 eV from the valence-band top by a hydrogen-like model. On Te2 it costs 0.28 eV more in mid-gap, and has (0/−1) shallow, under 0.01 eV from the valence-band top by a hydrogen-like model; (−1/−2) shallow, under 0.01 eV from the valence-band top by a hydrogen-like model.", "Only the nearest neighbours are listed, so longer bonds may be left out.", "An element's sites are numbered in the order in which the structure lists them.", "Every value leaves out spin–orbit coupling, which in r²SCAN+rVV10 narrows the host's gap by 0.35 eV (78%).", "The host was relaxed with its symmetry kept. On a coarser k-mesh that both codes took, VASP's gap with the supercell's PAW files differs from our DFT code's in HSE06 by −0.069 eV (−11.4%), and in DD-RSH-CAM by −0.055 eV (−11.9%). The conduction-band bottom is set by our DFT code's gap, so depths below it from VASP's cells would change by as much against VASP's own.", "DD-RSH-CAM's share of exact exchange comes from the electronic permittivity in r²SCAN, and wasn't made self-consistent. Fitted to the screening in the random-phase approximation on r²SCAN's bands, its inverse range is 1.17 Å⁻¹.", "Spin–orbit coupling closes the host's gap in r²SCAN, or nearly does, and may invert its bands, so that gap's change may understate how far the edges move.", "The search can still miss a lower structure. In 91 settled defects of a random sample, twelve further random starting structures at each charge that they held lowered the least energy at some Fermi level by over 0.1 eV in 11, in r²SCAN's first supercell. The median of those falls was 0.4 eV (17% of the gap), and the largest 1.9 eV. Counting unstable charges too, 27 of 424 states fell by over 0.1 eV. This record's values include no such further random structures.", "To scale any error here, 0.1 eV is 17% of this crystal's gap in HSE06. The tests and other runs of ours that the methods' notes cite mostly used earlier builds of the programs."], "on r²SCAN+rVV10": ["Aligned by the mean electrostatic potential, HSE06's valence-band top lies 0.16 eV below r²SCAN+rVV10's, and its conduction-band bottom 0.01 eV above r²SCAN+rVV10's, whose gap is 0.44 eV with the supercell's settings. Unless it is said below, a deep level stays put while those edges move, so its depth changes by that edge's shift.", "With r²SCAN+rVV10, VASP also relaxed the states that are stable or nearly so in a larger supercell, of 100 atoms whose images lie 15.1 Å apart, and corrected them likewise. That changed their energies by +0.28 eV at −2. In that cell they and the perfect crystal were last relaxed with four k-points in place of one, which by itself changed their energies by up to 0.01 eV. The results include those changes, while the structures are the first cell's. Any other charge takes the change of the nearest one that was repeated. Counting from the valence-band top, the first cell alone gave (0/−1) shallow, under 0.01 eV from the valence-band top by a hydrogen-like model; (−1/−2) shallow, under 0.01 eV from the valence-band top by a hydrogen-like model. A still larger cell might move the formation energy by up to as much again, either way.", "The level (0/−1) is shallow: no deeper state of its hole was found by a search that began in PBEsol, and a hydrogen-like model with a calculated band mass of 0.17 free-electron masses binds it by under 0.01 eV. The level (−1/−2) is shallow: no deeper state of its hole was found by a search that began in PBEsol, and a hydrogen-like model with a calculated band mass of 0.17 free-electron masses binds it by under 0.01 eV.", "At a charge of −2, it has 3 Sb at 2.23 to 2.27 Å and 1 Bi at 2.53 Å, where Te had 4 Sb at 3.20 Å and 2 Bi at 3.21 Å (of which 1 Bi is now 3.99 Å away and 1 Sb is now 4.00 Å away), and lies 0.8 Å off the site, and 2 Sb atoms have moved 1.0 to 1.1 Å towards the defect's site.", "At a charge of 0 it or the atoms near it can rearrange, but the best such structure that was found misses being stable by 0.50 eV where it comes nearest: it has 2 Sb at 2.25 Å, 1 Te at 2.29 Å and 1 Bi at 2.38 Å, where Te had 4 Sb at 3.20 Å and 2 Bi at 3.21 Å (of which 1 Bi is now 4.31 Å away and 2 Sb are now 4.83 to 4.87 Å away), and lies 2.0 Å off the site, and one Bi atom has moved 0.9 Å off its site.", "These energies put the crystal 2 meV per atom above its competing phases of other formulas, which is within the functional's error, so it is taken as level with them, which narrows the chemical potentials' range or fixes them.", "The chemical potentials rest on energies at 0 K in r²SCAN+rVV10, by our DFT code, of the elements, the host and any competing phases, each relaxed within its symmetry and searched for lower magnetic states in small cells. Those phases were picked from lists of known and predicted crystals by earlier calculations and learned potentials' estimates, so one may have been missed. Unmeasured cells that seem to be only the host with a little of the guest weren't counted."], "on HSE06": ["Our DFT code then relaxed the perfect cell and four of the defect's structures in HSE06, on the same lattice but without dispersion forces. The perfect cell's atoms moved by up to 0.05 Å, which gained 0.05 eV, and the defect's structures were given the same moves beforehand. The valence-band top and the gap of 0.63 eV are HSE06's by our DFT code for the crystal's own cell, whose atoms were relaxed likewise, but on a k-mesh and with its symmetry kept. That widened the gap by 0.03 eV.", "At each structure's end our DFT code searched for a lower electronic state, with the net spin free. The atoms were held in that search, so it can miss a state that is lower only once they have moved. For the states that count it found none more than 0.03 eV lower.", "With r²SCAN+rVV10, VASP also relaxed the states that are stable or nearly so in a larger supercell, of 100 atoms whose images lie 15.1 Å apart, and corrected them likewise. That changed their energies by +0.28 eV at −2. In that cell they and the perfect crystal were last relaxed with four k-points in place of one, which by itself changed their energies by up to 0.01 eV. HSE06 wasn't run in that cell, and its energies at those charges are given the same changes. Any other charge takes the change of the nearest one that was repeated.", "As the Fermi level rises through the gap, the defect's charge goes from 0 to −1, then −2. (0/−1) is shallow: no deeper state of its hole was found, and a hydrogen-like model with a calculated band mass of 0.17 free-electron masses binds it by under 0.01 eV. (−1/−2) is shallow: no deeper state of its hole was found, and a hydrogen-like model with a calculated band mass of 0.17 free-electron masses binds it by under 0.01 eV. No positive state was found to be stable in the gap.", "Counting from the valence-band top, the study from r²SCAN+rVV10's energies, in HSE06's gap of 0.60 eV on r²SCAN's structure, has (0/−1) shallow, under 0.01 eV from the valence-band top by a hydrogen-like model; (−1/−2) shallow, under 0.01 eV from the valence-band top by a hydrogen-like model.", "At a charge of −2, it has 3 Sb at 2.21 to 2.25 Å and 1 Bi at 2.52 Å, where Te had 4 Sb at 3.19 Å and 2 Bi at 3.20 Å (of which 1 Bi is now 4.02 Å away and 1 Sb is now 4.02 Å away), and lies 0.8 Å off the site, and 2 Sb atoms have moved 1.0 to 1.2 Å towards the defect's site.", "At a charge of 0 it can rearrange, but the best such structure that was found misses being stable by 0.33 eV where it comes nearest: it has 2 Sb at 2.23 Å, 1 Te at 2.27 Å and 1 Bi at 2.35 Å, where Te had 4 Sb at 3.19 Å and 2 Bi at 3.20 Å (of which 1 Bi is now 4.28 Å away and 2 Sb are now 4.84 to 4.87 Å away), and lies 1.9 Å off the site, and one Bi atom has moved 1.0 Å off its site.", "The defect's own relaxation in HSE06 gained 0.07 eV at 0, 0.07 eV at −1 and 0.06 eV at −2.", "These further numbers aren't settled. Another state at a charge of −1 isn't counted, since some of the charge is in a band. If it is counted, then by HSE06's own states, at 0, −1 and −2, (−1/−2) lies 0.16 eV inside the valence band. The energy of so spread a hole depends on the cell. At its one k-point, the perfect crystal's highest filled level lies 0.21 eV below the valence-band top, and the hole gains up to 0.08 eV by exchange with itself.", "A shallow level's depth isn't the hybrid's own, since the model takes the mass and permittivity that the study in r²SCAN used."], "on DD-RSH-CAM": ["Our DFT code then relaxed the perfect cell and four of the defect's structures in DD-RSH-CAM, on the same lattice but without dispersion forces. The perfect cell's atoms moved by up to 0.02 Å, which gained 0.00 eV, and the defect's structures were given the same moves beforehand. The valence-band top and the gap of 0.47 eV are DD-RSH-CAM's by our DFT code for the crystal's own cell, whose atoms were relaxed likewise, but on a k-mesh and with its symmetry kept. That widened the gap by 0.01 eV. DD-RSH-CAM's share of exact exchange falls from 100% at short range to 3% at long range, which is the inverse of the crystal's electronic permittivity, and is half way between at 0.4 Å.", "At each structure's end our DFT code searched for a lower electronic state, with the net spin free. The atoms were held in that search, so it can miss a state that is lower only once they have moved. For the states that count it found none more than 0.03 eV lower.", "With r²SCAN+rVV10, VASP also relaxed the states that are stable or nearly so in a larger supercell, of 100 atoms whose images lie 15.1 Å apart, and corrected them likewise. That changed their energies by +0.28 eV at −2. In that cell they and the perfect crystal were last relaxed with four k-points in place of one, which by itself changed their energies by up to 0.01 eV. DD-RSH-CAM wasn't run in that cell, and its energies at those charges are given the same changes. Any other charge takes the change of the nearest one that was repeated.", "As the Fermi level rises through the gap, the defect's charge goes from 0 to −1, then −2. (0/−1) is shallow: no deeper state of its hole was found, and a hydrogen-like model with a calculated band mass of 0.17 free-electron masses binds it by under 0.01 eV. (−1/−2) is shallow: no deeper state of its hole was found, and a hydrogen-like model with a calculated band mass of 0.17 free-electron masses binds it by under 0.01 eV. No positive state was found to be stable in the gap.", "Counting from the valence-band top, the study from r²SCAN+rVV10's energies, in HSE06's gap of 0.6 eV, has (0/−1) shallow, under 0.01 eV from the valence-band top by a hydrogen-like model; (−1/−2) shallow, under 0.01 eV from the valence-band top by a hydrogen-like model.", "At a charge of −2, it has 3 Sb at 2.22 to 2.26 Å and 1 Bi at 2.53 Å, where Te had 4 Sb at 3.19 Å and 2 Bi at 3.22 Å (of which 1 Bi is now 4.01 Å away and 1 Sb is now 4.02 Å away), and lies 0.8 Å off the site, and 2 Sb atoms have moved 1.0 to 1.2 Å towards the defect's site.", "At a charge of 0 it can rearrange, but the best such structure that was found misses being stable by 0.52 eV where it comes nearest: it has 2 Sb at 2.24 Å, 1 Te at 2.28 Å and 1 Bi at 2.37 Å, where Te had 4 Sb at 3.19 Å and 2 Bi at 3.22 Å (of which 1 Bi is now 4.31 Å away and 2 Sb are now 4.84 to 4.87 Å away), and lies 1.9 Å off the site, and one Bi atom has moved 1.0 Å off its site.", "The defect's own relaxation in DD-RSH-CAM gained 0.02 eV at 0, 0.02 eV at −1 and 0.02 eV at −2.", "These further numbers aren't settled. Another state at a charge of −1 isn't counted, since some of the charge is in a band. If it is counted, then by DD-RSH-CAM's own states, at 0, −1 and −2, (−1/−2) lies 0.21 eV inside the valence band. The energy of so spread a hole depends on the cell. At its one k-point, the perfect crystal's highest filled level lies 0.23 eV below the valence-band top, and the hole gains up to 0.06 eV by exchange with itself.", "A shallow level's depth isn't the hybrid's own, since the model takes the mass and permittivity that the study in r²SCAN used."]}, "run_times": ["HSE06 single point, with a search for lower states, in our DFT code (50 atoms): 958 s on 8 vCPUs (Intel Xeon).", "HSE06 relaxation, with a search for lower states, in our DFT code, 5 runs (50 atoms): 434 to 3,057 s each on 8 vCPUs (AMD EPYC, Intel Xeon).", "HSE06 band edges of the host in our DFT code, 2 runs (10 atoms): 20 to 28 s each on 16 vCPUs (AMD EPYC).", "HSE06 relaxation of the host's own cell in our DFT code (10 atoms): 47 s on 8 vCPUs (AMD EPYC).", "DD-RSH-CAM single point, with a search for lower states, in our DFT code (50 atoms): 427 s on 8 vCPUs (AMD EPYC).", "DD-RSH-CAM relaxation, with a search for lower states, in our DFT code, 5 runs (50 atoms): 390 to 1,213 s each on 8 vCPUs (AMD EPYC).", "DD-RSH-CAM band edges of the host in our DFT code, 2 runs (10 atoms): 23 to 28 s each on 16 vCPUs (AMD EPYC).", "DD-RSH-CAM relaxation of the host's own cell in our DFT code (10 atoms): 58 s on 8 vCPUs (AMD EPYC).", "HSE06 single point of a reference in our DFT code, 2 runs (3 to 4 atoms): 16 to 32 s each on 8 vCPUs (AMD EPYC).", "r²SCAN+rVV10 single point, with a search for lower states, in our DFT code, 2 runs (50 atoms): 51 to 61 s each on 8 vCPUs (AMD EPYC).", "r²SCAN+rVV10 single point of a reference in our DFT code, 2 runs (3 to 4 atoms): 4 to 12 s each on 8 vCPUs (AMD EPYC)."]}